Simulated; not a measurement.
{"formula": "DyOs2", "space_group": "P6_3/mmc", "property": "surface energy and work function", "of": {"face": "(1 0 -1 1)", "termination": "half a plane of Os, with DyOs at 0.39 Å beneath it as cut"}, "method": {"name": "r²SCAN on a slab", "program": "our DFT code", "known_error": "In our r²SCAN tests, work functions were 0.2 eV too low on average and up to 0.7 (37 faces of 16 crystals), and five elements' mean surface energies within 21% of measurement; compounds' are untested."}, "notes": ["The surface stress is rough: in our test on one face of a metal, it went from 0.8 to 1.9 N/m with the mesh and the thickness.", "The cut leaves half of one plane on each side, and a face that ends in a whole plane can have very different values.", "The slab is bare and stoichiometric. A learned potential (PET-OMat) chose its cut and starting positions, from which r²SCAN relaxed it. A reconstruction may have been missed, and no other thickness was tried.", "The values leave out spin–orbit coupling.", "The remaining notes are on the crystal's structure and ground state.", "Dy is calculated as trivalent, with its 4f electrons held in the core, so their moment and levels are left out. Its PAW file is pslibrary's, regenerated with an added f projector that was set by agreement with VASP.", "The ground state's values with spin–orbit coupling are our DFT code's without it, plus the changes that VASP finds in r²SCAN, since our DFT code can't add it with our PAW files that hold 4f electrons in the core."], "values": {"surface_energy_J_per_m2": 2.31, "work_function_eV": 3.32, "tensile_surface_stress_averaged_over_directions_N_per_m": 2.9, "outer_atoms_move_out_from_slab_middle_A": {"Os": -0.34}}, "structure": {"cell": {"a": 5.261, "c": 8.897}, "sites": [["Dy", "4f", "1/3", "2/3", 0.0656], ["Os", "2a", 0, 0, 0], ["Os", "6h", 0.8289, 0.6578, 0.25]], "relaxed_in": "r²SCAN", "starting_structure": "a calculated one from the Materials Project", "slab": {"atoms": 72, "thickness_A": 12.2, "surface_cell": {"a": 10.34, "b": 10.52, "gamma": 104.7}}}, "ground_state": {"method": "r²SCAN", "program": "our DFT code", "energy_above_hull_meV_per_atom": 0, "magnetic_order_without_4f_moments": "none"}, "notes_on_the_results": {"notes": ["The cut breaks 32.3 Dy–Os (3.09 to 3.10 Å), 17.1 Os–Os (2.70 to 2.72 Å) and 9.5 Dy–Dy (3.25 to 3.28 Å) bonds per nm², for the two new faces together.", "Another cut of this face gives 2.34 J/m², as the mean of its two sides."]}, "run_times": {"this_property": ["The learned potential PET-OMat, first guess at the structure, which DFT may not use (12 atoms): 12 s on 4 vCPUs (AMD EPYC).", "The learned potential PET-OMat, screening and relaxations of candidate slabs, 4 runs (at most 112 atoms): from 56 s (1 face) to 3.2 min (12 faces) on 16 vCPUs (AMD EPYC), summing to 7.4 min.", "Our DFT code, r²SCAN relaxation in a fixed cell, 5 runs (cell with vacuum): from 36 s (24 atoms, 49 k-points, 6 steps) to 4.3 min (72 atoms, 16 k-points, 10 steps) on 16 vCPUs, summing to 12 min.", "Our DFT code, r²SCAN single point, 10 runs: from 18 s (12 atoms, 968 k-points) to 2.9 min (72 atoms, 36 k-points, cell with vacuum) on 16 vCPUs, summing to 15 min.", "Together these used 9.3 vCPU-hours.", "These runs were for 5 cuts of its faces together."]}}